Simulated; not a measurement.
{"formula": "ScTe", "space_group": "P6_3/mmc", "property": "plasma frequency and Fermi velocity", "method": {"name": "r²SCAN", "program": "The DFT code and BoltzTraP2 26.3.1", "known_error": "In our tests on 28 metals, its plasma frequencies missed the measured ones by 13% in the median and were mostly too high, most of all in the magnets Fe and FeSn, at 1.7 and 2.6 times the measured."}, "notes": ["BoltzTraP2 interpolated the bands from 576 irreducible k-points. The sums over the Fermi surface are at 300 K, without spin–orbit coupling. The plasma frequency is Drude's, unscreened. All electrons are taken to have one mean free path λ, which isn't calculated. Correlations that make electrons heavier are left out.", "The remaining notes are on the crystal's structure and ground state.", "A real form can lie above another if it is made at high pressure or temperature. DFT can also misrank two forms, as r²SCAN puts rutile above anatase, and hcp Co above bcc."], "structure": {"cell": {"a": 4.133, "c": 13.736}, "sites": [["Sc", "4f", "1/3", "2/3", 0.6192], ["Te", "2a", 0, 0, 0], ["Te", "2c", "1/3", "2/3", 0.25]], "relaxed_in": "r²SCAN", "starting_structure": "a measured one from the Crystallography Open Database"}, "values": {"plasma_frequency_eV": 2.26, "rms_fermi_velocity_1e5_m_per_s": 2.82, "resistivity_times_mean_free_path_1e-16_ohm_m2": 31.0, "lowest_plasma_frequency_eV": 1.73, "highest_plasma_frequency_eV": 2.49, "resistivity_times_mean_free_path_along_best_axis_1e-16_ohm_m2": 27.3, "resistivity_times_mean_free_path_along_worst_axis_1e-16_ohm_m2": 42.4}, "ground_state": {"method": "r²SCAN", "program": "dft", "energy_above_hull_meV_per_atom": 19, "magnetic_order": "none"}, "notes_on_the_results": {"notes": ["The plasma frequency is 2.49 eV in the ab plane and 1.73 along c, with a root mean square of 2.26.", "The resistivity times λ is 27.3 × 10⁻¹⁶ Ω m² in the ab plane and 42.4 along c, with a harmonic mean of 31.0.", "The remaining notes are on the crystal's structure and ground state.", "The crystal lies 19 meV per atom above another structure of this formula, one from the Materials Project in space group P6_3/mmc too but with its atoms arranged differently."]}, "run_times": {"this_property": ["r²SCAN single point with band energies, 2 runs (8 atoms, 300 k-points): 8 s (bands at 48 k-points) and 19 s (bands at 90 k-points) on 4 vCPUs (AMD EPYC).", "r²SCAN single point with band energies, 5 runs (8 atoms, 300 k-points): from 6 s (bands at 208 k-points) to 15 s (bands at 576 k-points) on 16 vCPUs (AMD EPYC), summing to 52 s.", "BoltzTraP2, band interpolation and Boltzmann transport, 4 runs (8 atoms, 8 bands): from 2 s (208 irreducible k-points) to 4 s (576 irreducible k-points) on 4 vCPUs (AMD EPYC), summing to 12 s.", "Together these used 16 vCPU-minutes."]}}